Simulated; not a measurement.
{"formula": "CaCuV2O7", "space_group": "P2/c", "property": "a calculation that gave no result", "of": {"calculation": "magnetocrystalline anisotropy", "settings": {"functional": "r2SCAN", "self-consistent": false}}, "method": {"name": "magnetocrystalline anisotropy, for the crystal as relaxed in r²SCAN+U (U = 3 eV on Cu and 1 eV on V)", "program": "dft"}, "notes": ["The remaining notes are on the crystal's structure and ground state.", "In our tests on ten oxides and oxychlorides of divalent Cu, the gap in r²SCAN with a U missed measured ones by 0.4 eV on average, and was from 1.0 too narrow to 0.4 too wide.", "r²SCAN+U can choose the wrong magnetic order, or give one to a crystal that really has none."], "caution": "The crystal's structure or ground state is in some doubt; see the notes after the results.", "structure": {"cell": {"a": 10.068, "b": 8.857, "c": 10.19, "beta": 91.51}, "sites": [["Ca", "2e", 0, 0.0657, 0.25], ["Ca", "4g", 0.3211, 0.4451, 0.9325], ["Cu", "2e", 0, 0.4432, 0.25], ["Cu", "4g", 0.3071, 0.065, 0.91], ["V", "4g", 0.0216, 0.2948, 0.5411], ["V", "4g", 0.3346, 0.204, 0.2116], ["V", "4g", 0.3368, 0.2529, 0.6174], ["O", "2f", 0.5, 0.147, 0.25], ["O", "4g", 0.0045, 0.124, 0.599], ["O", "4g", 0.02, 0.2856, 0.1228], ["O", "4g", 0.079, 0.4184, 0.8774], ["O", "4g", 0.1907, 0.3543, 0.5599], ["O", "4g", 0.2311, 0.0747, 0.283], ["O", "4g", 0.3081, 0.3744, 0.2697], ["O", "4g", 0.308, 0.2164, 0.0449], ["O", "4g", 0.3286, 0.2273, 0.7841], ["O", "4g", 0.3514, 0.091, 0.5347], ["O", "4g", 0.4514, 0.3793, 0.5754]], "relaxed_in": "r²SCAN+U (U = 3 eV on Cu and 1 eV on V)", "starting_structure": "a measured one from the Crystallography Open Database"}, "ground_state": {"method": "r²SCAN+U", "program": "dft", "energy_above_hull_meV_per_atom": 4, "magnetic_order": "antiferromagnetic", "kind_of_order_is_decided_in_this_method": false}, "notes_on_the_results": {"notes": ["The anisotropy is not settled, since second variation couldn't be solved, and self-consistent runs alone aren't made for an order of so low a symmetry. The finest k-mesh has 12 points, with a smearing of 0.05 eV.", "The remaining notes are on the crystal's structure and ground state.", "The magnetic order is undecided, since the lowest states are too close to rank with confidence."]}, "run_times": {"this_calculation": ["r²SCAN single point with force-theorem magnetic anisotropy, stopped by an error (66 atoms, 12 k-points, spin-polarised): 9.7 min on 16 vCPUs (Intel Xeon).", "r²SCAN single point (66 atoms, 12 k-points, spin-polarised): 2.2 min on 16 vCPUs (AMD EPYC).", "pymatgen, Ewald sums of magnetic dipoles: 1 s on 4 vCPUs (AMD EPYC).", "Together these used 3.2 vCPU-hours."]}}